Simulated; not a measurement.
{"formula": "CuHAsO4·H2O", "space_group": "P-1", "property": "electric field gradients and quadrupole couplings", "method": {"name": "r²SCAN+U+rVV10 (U = 3 eV on Cu)", "program": "dft", "known_error": "In our tests on 74 crystals, none a known magnet or with a U, 83 quadrupole couplings lay typically 10% from the measured ones, but small ones can be far off, and in four salts with nearly degenerate d orbitals Fe's Mössbauer splittings were mostly 1.6 to 3 times too large."}, "notes": ["The gradients are for atoms at rest. Vzz is the tensor's principal value of largest size. A coupling is the size of eQVzz/h, for the isotope's tabulated quadrupole moment Q (Stone, IAEA, INDC(NDS)-0833, 2021). A site's number counts its element's sites in the structure's order.", "The gradients are those of the magnetic state, whose order, uneven filling of the orbitals or slight distortion can give a site a gradient or an asymmetry that the structure's symmetry forbids. Where it makes a site's atoms differ, the largest is given. An NQR line leaves out the hyperfine field of that order, which would split it.", "Our tests had no ²H. Where water or a CH₃, NH₃ or NH₄ group turns, a measured coupling is an average, and can be far smaller.", "The remaining notes are on the crystal's structure and ground state.", "In our tests on ten oxides and oxychlorides of divalent Cu, the gap in r²SCAN with a U missed measured ones by 0.4 eV on average, and was from 1.0 too narrow to 0.4 too wide.", "r²SCAN+U+rVV10 can choose the wrong magnetic order, or give one to a crystal that really has none."], "caution": "Some of these results are doubtful; see the notes after them.", "structure": {"cell": {"a": 6.419, "b": 8.012, "c": 15.508, "alpha": 86.88, "beta": 83.44, "gamma": 84.47}, "sites": [["Cu", "2i", 0.1123, 0.1451, 0.0482], ["Cu", "2i", 0.1472, 0.0872, 0.4327], ["Cu", "2i", 0.3616, 0.3636, 0.5436], ["Cu", "2i", 0.3881, 0.4079, 0.9385], ["H", "2i", 0.0609, 0.1627, 0.2785], ["H", "2i", 0.0954, 0.9024, 0.1684], ["H", "2i", 0.1124, 0.6303, 0.2413], ["H", "2i", 0.1494, 0.3168, 0.319], ["H", "2i", 0.1554, 0.5036, 0.6857], ["H", "2i", 0.2086, 0.658, 0.8533], ["H", "2i", 0.2753, 1.015, 0.1782], ["H", "2i", 0.3477, 0.9187, 0.7491], ["H", "2i", 0.367, 0.8267, 0.3561], ["H", "2i", 0.3321, 0.6205, 0.6907], ["H", "2i", 0.3919, 0.3808, 0.7738], ["H", "2i", 0.4316, 0.1969, 0.8205], ["As", "2i", 0.0852, 0.5579, 0.1032], ["As", "2i", 0.1413, 0.6377, 0.4109], ["As", "2i", 0.3516, 0.971, 0.6043], ["As", "2i", 0.3945, 0.8542, 0.9064], ["O", "2i", 0.0233, 0.3724, 0.1461], ["O", "2i", 0.0791, 0.3226, 0.5215], ["O", "2i", 0.0993, 0.344, 0.9571], ["O", "2i", 0.0804, 0.6941, 0.1859], ["O", "2i", 0.11, 0.5177, 0.3297], ["O", "2i", 0.1283, 0.0201, 0.1639], ["O", "2i", 0.1596, 0.1924, 0.3171], ["O", "2i", 0.1523, 0.9527, 0.5438], ["O", "2i", 0.1666, 0.9136, 0.9656], ["O", "2i", 0.2091, 0.8272, 0.3605], ["O", "2i", 0.2728, 0.8714, 0.7019], ["O", "2i", 0.3089, 0.5038, 0.684], ["O", "2i", 0.3226, 0.5527, 0.0428], ["O", "2i", 0.3457, 0.5716, 0.4686], ["O", "2i", 0.3641, 0.667, 0.8595], ["O", "2i", 0.3916, 0.1687, 0.6269], ["O", "2i", 0.4099, 0.1795, 0.03], ["O", "2i", 0.4327, 0.1403, 0.4413], ["O", "2i", 0.4525, 0.3174, 0.8228], ["O", "2i", 0.4551, 0.9871, 0.8215]], "relaxed_in": "r²SCAN+U+rVV10 (U = 3 eV on Cu)", "starting_structure": "a measured one from the Crystallography Open Database"}, "values": {"sites": {"Cu1": {"Vzz_1e21_V_per_m2": -21.0, "asymmetry": 0.73, "Vzz_axis": "at 81° to its shortest bond (to O)", "isotope": "63Cu", "quadrupole_coupling_size_MHz": 112, "highest_NQR_line_MHz": 60.6}, "Cu2": {"Vzz_1e21_V_per_m2": -19.2, "asymmetry": 0.05, "Vzz_axis": "at 86° to its shortest bond (to O)", "isotope": "63Cu", "quadrupole_coupling_size_MHz": 102, "highest_NQR_line_MHz": 51.0}, "Cu3": {"Vzz_1e21_V_per_m2": -19.3, "asymmetry": 0.07, "Vzz_axis": "at 84° to its shortest bond (to O)", "isotope": "63Cu", "quadrupole_coupling_size_MHz": 103, "highest_NQR_line_MHz": 51.3}, "Cu4": {"Vzz_1e21_V_per_m2": -22.2, "asymmetry": 0.16, "Vzz_axis": "at 83° to its shortest bond (to O)", "isotope": "63Cu", "quadrupole_coupling_size_MHz": 118, "highest_NQR_line_MHz": 59.3}, "H1": {"Vzz_1e21_V_per_m2": 3.79, "asymmetry": 0.11, "isotope": "2H", "quadrupole_coupling_size_MHz": 0.262, "highest_NQR_line_MHz": 0.204}, "H2": {"Vzz_1e21_V_per_m2": 3.3, "asymmetry": 0.1, "isotope": "2H", "quadrupole_coupling_size_MHz": 0.228, "highest_NQR_line_MHz": 0.177}, "H3": {"Vzz_1e21_V_per_m2": 2.57, "asymmetry": 0.17, "isotope": "2H", "quadrupole_coupling_size_MHz": 0.177, "highest_NQR_line_MHz": 0.141}, "H4": {"Vzz_1e21_V_per_m2": 2.87, "asymmetry": 0.15, "isotope": "2H", "quadrupole_coupling_size_MHz": 0.198, "highest_NQR_line_MHz": 0.156}, "H5": {"Vzz_1e21_V_per_m2": 3.37, "asymmetry": 0.12, "isotope": "2H", "quadrupole_coupling_size_MHz": 0.233, "highest_NQR_line_MHz": 0.182}, "H6": {"Vzz_1e21_V_per_m2": 2.11, "asymmetry": 0.17, "isotope": "2H", "quadrupole_coupling_size_MHz": 0.146, "highest_NQR_line_MHz": 0.115}, "H7": {"Vzz_1e21_V_per_m2": 3.03, "asymmetry": 0.13, "isotope": "2H", "quadrupole_coupling_size_MHz": 0.209, "highest_NQR_line_MHz": 0.164}, "H8": {"Vzz_1e21_V_per_m2": 1.99, "asymmetry": 0.25, "isotope": "2H", "quadrupole_coupling_size_MHz": 0.137, "highest_NQR_line_MHz": 0.112}, "H9": {"Vzz_1e21_V_per_m2": 2.53, "asymmetry": 0.18, "isotope": "2H", "quadrupole_coupling_size_MHz": 0.175, "highest_NQR_line_MHz": 0.139}, "H10": {"Vzz_1e21_V_per_m2": 3.85, "asymmetry": 0.09, "isotope": "2H", "quadrupole_coupling_size_MHz": 0.266, "highest_NQR_line_MHz": 0.206}, "H11": {"Vzz_1e21_V_per_m2": 3.15, "asymmetry": 0.12, "isotope": "2H", "quadrupole_coupling_size_MHz": 0.217, "highest_NQR_line_MHz": 0.17}, "H12": {"Vzz_1e21_V_per_m2": 3.0, "asymmetry": 0.14, "isotope": "2H", "quadrupole_coupling_size_MHz": 0.208, "highest_NQR_line_MHz": 0.163}, "As1": {"Vzz_1e21_V_per_m2": -6.51, "asymmetry": 0.77, "isotope": "75As", "quadrupole_coupling_size_MHz": 49.0, "highest_NQR_line_MHz": 26.8}, "As2": {"Vzz_1e21_V_per_m2": 8.05, "asymmetry": 0.48, "isotope": "75As", "quadrupole_coupling_size_MHz": 60.6, "highest_NQR_line_MHz": 31.4}, "As3": {"Vzz_1e21_V_per_m2": 4.28, "asymmetry": 0.8, "isotope": "75As", "quadrupole_coupling_size_MHz": 32.2, "highest_NQR_line_MHz": 17.7}, "As4": {"Vzz_1e21_V_per_m2": 7.28, "asymmetry": 0.21, "isotope": "75As", "quadrupole_coupling_size_MHz": 54.8, "highest_NQR_line_MHz": 27.6}, "O1": {"Vzz_1e21_V_per_m2": 13.8, "asymmetry": 0.13, "isotope": "17O", "quadrupole_coupling_size_MHz": 8.52, "highest_NQR_line_MHz": 2.55}, "O2": {"Vzz_1e21_V_per_m2": 13.4, "asymmetry": 0.46, "isotope": "17O", "quadrupole_coupling_size_MHz": 8.27, "highest_NQR_line_MHz": 2.39}, "O3": {"Vzz_1e21_V_per_m2": 12.3, "asymmetry": 0.8, "isotope": "17O", "quadrupole_coupling_size_MHz": 7.63, "highest_NQR_line_MHz": 2.08}, "O4": {"Vzz_1e21_V_per_m2": -13.0, "asymmetry": 0.85, "isotope": "17O", "quadrupole_coupling_size_MHz": 8.04, "highest_NQR_line_MHz": 2.18}, "O5": {"Vzz_1e21_V_per_m2": 13.3, "asymmetry": 0.15, "isotope": "17O", "quadrupole_coupling_size_MHz": 8.21, "highest_NQR_line_MHz": 2.45}, "O6": {"Vzz_1e21_V_per_m2": -11.5, "asymmetry": 0.71, "isotope": "17O", "quadrupole_coupling_size_MHz": 7.15, "highest_NQR_line_MHz": 1.98}, "O7": {"Vzz_1e21_V_per_m2": -12.8, "asymmetry": 0.65, "isotope": "17O", "quadrupole_coupling_size_MHz": 7.95, "highest_NQR_line_MHz": 2.23}, "O8": {"Vzz_1e21_V_per_m2": 12.7, "asymmetry": 0.65, "isotope": "17O", "quadrupole_coupling_size_MHz": 7.87, "highest_NQR_line_MHz": 2.21}, "O9": {"Vzz_1e21_V_per_m2": 12.9, "asymmetry": 0.59, "isotope": "17O", "quadrupole_coupling_size_MHz": 8.0, "highest_NQR_line_MHz": 2.26}, "O10": {"Vzz_1e21_V_per_m2": -12.4, "asymmetry": 0.92, "isotope": "17O", "quadrupole_coupling_size_MHz": 7.66, "highest_NQR_line_MHz": 2.05}, "O11": {"Vzz_1e21_V_per_m2": -12.0, "asymmetry": 0.95, "isotope": "17O", "quadrupole_coupling_size_MHz": 7.42, "highest_NQR_line_MHz": 1.98}, "O12": {"Vzz_1e21_V_per_m2": -12.6, "asymmetry": 0.9, "isotope": "17O", "quadrupole_coupling_size_MHz": 7.78, "highest_NQR_line_MHz": 2.09}, "O13": {"Vzz_1e21_V_per_m2": 13.2, "asymmetry": 0.62, "isotope": "17O", "quadrupole_coupling_size_MHz": 8.17, "highest_NQR_line_MHz": 2.3}, "O14": {"Vzz_1e21_V_per_m2": 12.5, "asymmetry": 0.8, "isotope": "17O", "quadrupole_coupling_size_MHz": 7.71, "highest_NQR_line_MHz": 2.11}, "O15": {"Vzz_1e21_V_per_m2": 12.0, "asymmetry": 0.97, "isotope": "17O", "quadrupole_coupling_size_MHz": 7.41, "highest_NQR_line_MHz": 1.97}, "O16": {"Vzz_1e21_V_per_m2": 13.3, "asymmetry": 0.41, "isotope": "17O", "quadrupole_coupling_size_MHz": 8.25, "highest_NQR_line_MHz": 2.4}, "O17": {"Vzz_1e21_V_per_m2": 13.6, "asymmetry": 0.38, "isotope": "17O", "quadrupole_coupling_size_MHz": 8.43, "highest_NQR_line_MHz": 2.46}, "O18": {"Vzz_1e21_V_per_m2": 13.1, "asymmetry": 0.55, "isotope": "17O", "quadrupole_coupling_size_MHz": 8.09, "highest_NQR_line_MHz": 2.31}, "O19": {"Vzz_1e21_V_per_m2": -13.3, "asymmetry": 0.58, "isotope": "17O", "quadrupole_coupling_size_MHz": 8.21, "highest_NQR_line_MHz": 2.33}, "O20": {"Vzz_1e21_V_per_m2": 12.4, "asymmetry": 0.2, "isotope": "17O", "quadrupole_coupling_size_MHz": 7.7, "highest_NQR_line_MHz": 2.29}}}, "ground_state": {"method": "r²SCAN+U+rVV10", "program": "dft", "energy_above_hull_meV_per_atom": 0, "magnetic_order": "antiferromagnetic"}, "notes_on_the_results": {"notes": ["By Löwdin's projections, Cu1's d orbitals hold 9.21 electrons, and dxy + dx²−y² − (dxz + dyz)/2 − dz² is −0.68, with z along the axis of Vzz; Cu3's d orbitals hold 9.22 electrons, and dxy + dx²−y² − (dxz + dyz)/2 − dz² is −0.71, with z along the axis of Vzz; Cu4's d orbitals hold 9.21 electrons, and dxy + dx²−y² − (dxz + dyz)/2 − dz² is −0.72, with z along the axis of Vzz. These counts move charge from anions to cations, so they compare only between sites with like neighbours, and to about 0.03 electron. A positive imbalance makes Vzz more positive, but uneven p orbitals, which aren't counted, often outweigh it.", "Where the asymmetry is near 1, Vzz's sign and axis say little.", "The remaining notes are on the crystal's structure and ground state.", "The electrons with a U may settle in several states, and this is the lowest that a search found in this cell."]}, "run_times": {"this_property": ["r²SCAN+U+rVV10 single point with electric field gradients (160 atoms, 30 k-points, spin-polarised): 8.7 min on 32 vCPUs (Intel Xeon).", "r²SCAN+U+rVV10 single point (160 atoms, 30 k-points, spin-polarised): 13 min on 32 vCPUs (Intel Xeon).", "Together these used 11 vCPU-hours."]}}